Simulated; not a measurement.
{"formula": "MnFeSi", "space_group": "P3m1", "property": "Bader charges", "method": {"name": "r²SCAN, with Bader's analysis of the density", "program": "our DFT code", "known_error": "In our tests on over 100 crystals, our DFT code's and VASP's mean charges of an element differed by 0.01 e in the median, and by about 0.3 e at most, in perchlorates, where our DFT code's match a calculation with all the electrons."}, "notes": ["Sites are numbered by element in the order of the structure's list, and are given only where an element's atoms differ by 0.05 e or more.", "A Bader charge is not an oxidation state: in a salt it's usually smaller, and in an alloy it also counts how the atoms share the space.", "Our own script averages the atoms' charges, and gives any maximum of the density on a bond between two like atoms of a non-metal or metalloid to those atoms.", "Electrons between the atoms, as in an electride, count as an atom's unless the density has a maximum there.", "The remaining notes are on the crystal's structure and ground state.", "r²SCAN puts the magnetic metals Cr, Fe and Co too low in energy beside many of their compounds, so one that has been made can seem unstable, most of all where that element is among its competing phases.", "r²SCAN can give a metal moments that are too large, or that the real one lacks, and can choose the wrong order."], "caution": "The crystal's structure or ground state is in some doubt; see the notes after the results.", "structure": {"cell": {"a": 3.913, "c": 4.825}, "sites": [["Mn", "1a", 0, 0, 0], ["Mn", "1b", "1/3", "2/3", 0.166], ["Fe", "1a", 0, 0, 0.4995], ["Fe", "1c", "2/3", "1/3", 0.823], ["Si", "1b", "1/3", "2/3", 0.6713], ["Si", "1c", "2/3", "1/3", 0.3283]], "relaxed_in": "r²SCAN", "starting_structure": "a calculated one from the Alexandria database"}, "values": {"mean_charges_e": {"Mn": 0.24, "Fe": -0.36, "Si": 0.13}, "charges_of_unlike_sites_e": {"Mn1": 0.52, "Mn2": -0.05, "Si1": 0.16, "Si2": 0.1}, "mean_basin_volumes_Å3": {"Mn": 9.9, "Fe": 11.0, "Si": 11.1}}, "ground_state": {"method": "r²SCAN", "program": "our DFT code", "energy_above_hull_meV_per_atom": 133, "magnetic_order": "ferrimagnetic", "kind_of_order_is_decided_in_this_method": false}, "notes_on_the_results": {"notes": ["The remaining notes are on the crystal's structure and ground state.", "The crystal lies 133 meV per atom above another structure of this formula, one built by analogy with a form of MnNiSi, in space group Pnma.", "The magnetic order is undecided, since the lowest states are too close to rank with confidence."]}, "run_times": {"this_property": ["Our DFT code, r²SCAN single point with Bader charges (6 atoms, 1,920 k-points, spin-polarised): 2.3 min on 4 vCPUs (AMD EPYC)."]}}